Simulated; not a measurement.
{"formula": "MnSb2O6", "space_group": "P4_2/mnm", "property": "orbital make-up of the electronic states", "method": {"name": "r²SCAN+U (U = 1.7 eV on Mn), with Löwdin's projections of the states", "program": "our DFT code", "known_error": "In our tests on eleven compounds of Cr to Ni, VASP's U, which acts on other orbitals than our DFT code's, gave the d states 1 to 9 points more of the valence edge, in one made the lowest empty state another band's, and moved the d states' centre up by up to 0.4 eV and the anion's p down by up to 0.6 in the five where those were compared, while another choice of orbitals often changes a share by 10 to 60% of itself."}, "notes": ["Our DFT code projects the states on free atoms' orbitals, made orthogonal by Löwdin's method, and our own script averages over energy, so counts and shares are approximate.", "A shell's centre is the mean energy of the middle 80% of its filled states, over all its element's atoms, and its marks are the means around their 10% and 90% points. Its count includes its share of the bonds, so a formally empty shell has one too.", "What a shell has below the lowest energy that is counted, as in the 2s bands of N, O and F, is left out, so its count can be short.", "Energies are from the valence-band top, and states are counted down to −12 eV, or −17 for Sb 5s. A shell may have gaps between its marks, so its centre is a mean and needn't be a level. Weight in a distant band can pull a mark far out, and the centre too.", "The U lowers the filled states of the shell that it acts on and raises the empty ones, so these figures depend on its size.", "The shares of the highest filled and the lowest empty state are means over any states that are degenerate with them. Those within 0.3 eV can differ, since a flatter band nearby can outweigh that state.", "The rest of the states lies in shells that aren't named, such as most elements' outer s, or in no orbital, as between the atoms. Most metals' empty p shells aren't projected on, so their neighbours' counts and shares take in part of that weight.", "These states are calculated without spin–orbit coupling, which would split Sb 5p.", "The remaining notes are on the crystal's structure and ground state.", "In our tests on oxides of divalent Mn or Ni, the gap in r²SCAN with a U was mostly too narrow, by up to 1.8 eV.", "r²SCAN+U can choose the wrong magnetic order, or give one to a crystal that really has none."], "caution": "The crystal's structure or ground state is in some doubt; see the notes after the results.", "structure": {"cell": {"a": 4.732, "c": 9.423}, "sites": [["Mn", "2a", 0, 0, 0], ["Sb", "4e", 0, 0, 0.3323], ["O", "4f", 0.3151, 0.3151, 0], ["O", "8j", 0.2979, 0.2979, 0.3228]], "relaxed_in": "r²SCAN+U (U = 1.7 eV on Mn)", "starting_structure": "a calculated one from the Alexandria database"}, "values": {"filled_shells": {"Mn 3d": {"electrons_per_atom": 5.1, "centre_eV": -2.25, "lower_mark_eV": -5.1, "upper_mark_eV": -0.2}, "Sb 5s": {"electrons_per_atom": 0.7, "centre_eV": -10.02, "lower_mark_eV": -11.4, "upper_mark_eV": -7.0}, "Sb 5p": {"electrons_per_atom": 1.1, "centre_eV": -6.55, "lower_mark_eV": -8.4, "upper_mark_eV": -4.4}, "O 2p": {"electrons_per_atom": 5.1, "centre_eV": -4.34, "lower_mark_eV": -7.8, "upper_mark_eV": -2.3}}, "shares_within_0.3_eV_of_the_valence_band_top_percent": {"Mn 3d": 58, "O 2p": 34, "Sb 5p": 1, "Sb 5s": 1, "the rest": 5}, "shares_within_0.3_eV_of_the_conduction_band_bottom_percent": {"Sb 5s": 41, "O 2p": 24, "Mn 3d": 1, "Sb 5p": 1, "the rest": 33}, "shares_of_the_highest_filled_state_percent": {"Mn 3d": 58, "O 2p": 34, "Sb 5s": 2, "Sb 5p": 1, "the rest": 6}, "shares_of_the_lowest_empty_state_percent": {"Sb 5s": 39, "O 2p": 21, "Mn 3d": 4, "the rest": 35}}, "ground_state": {"method": "r²SCAN+U", "program": "our DFT code", "energy_above_hull_meV_per_atom": 9, "magnetic_order": "antiferromagnetic"}, "notes_on_the_results": {"notes": ["The remaining notes are on the crystal's structure and ground state.", "The crystal lies 9 meV per atom above another structure of this formula, a measured one (COD 1530956) in space group P321.", "The electrons with a U may settle in several states, and this is the lowest that a search found in this cell.", "The ground state's band edges weren't searched for again with spin–orbit coupling, so its gap with that may be too wide."]}, "run_times": {"this_property": ["Our DFT code, r²SCAN+U single point with density of states (36 atoms, 54 k-points, 432-point k-mesh for the density of states, spin-polarised): 4.9 min on 16 vCPUs (Intel Xeon)."]}}